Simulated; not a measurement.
{"formula": "AuIn6Bi2", "space_group": "P2/m", "property": "orbital make-up of the electronic states", "method": {"name": "r²SCAN+rVV10, with Löwdin's projections of the states", "program": "our DFT code", "known_error": "In our tests on 61 crystals, our DFT code and VASP agreed within 0.05 eV on a centre and 1 point on a share nine times in ten, but another choice of orbitals often changes a share by 10 to 60% of itself, and typically moves a centre by 0.1 eV, or by 0.3 for an early metal's d and 0.7 for a metal's p."}, "notes": ["Our DFT code projects the states on free atoms' orbitals, made orthogonal by Löwdin's method, and our own script averages over energy, so counts and shares are approximate.", "A shell's centre is the mean energy of the middle 80% of its filled states, over all its element's atoms, and its marks are the means around their 10% and 90% points. Its count includes its share of the bonds, so a formally empty shell has one too.", "Energies are from the Fermi level, and states are counted down to −12 eV, or −17 for In 5s, In 5p, Bi 6s and Bi 6p. A shell may have gaps between its marks, so its centre is a mean and needn't be a level. Weight in a distant band can pull a mark far out, and the centre too.", "Densities of states are of both spins, and are converged to about 5%, except beside narrow peaks and in dips. Those at the Fermi level are averaged over about 0.1 eV, so beside a steep edge they take in its tail.", "The rest of the states lies in shells that aren't named, such as most elements' outer s, or in no orbital, as between the atoms. Most metals' empty p shells aren't projected on, so their neighbours' counts and shares take in part of that weight.", "These states are calculated without spin–orbit coupling, which would split Au 5d, Bi 6p and In 5p."], "values": {"filled_shells": {"Au 5d": {"electrons_per_atom": 9.5, "centre_eV": -5.54, "lower_mark_eV": -6.4, "upper_mark_eV": -4.2}, "In 5s": {"electrons_per_atom": 1.3, "centre_eV": -5.3, "lower_mark_eV": -8.6, "upper_mark_eV": -1.3}, "In 5p": {"electrons_per_atom": 1.8, "centre_eV": -3.58, "lower_mark_eV": null, "upper_mark_eV": -0.7}, "Bi 6s": {"electrons_per_atom": 1.7, "centre_eV": -10.85, "lower_mark_eV": -11.9, "upper_mark_eV": -4.9}, "Bi 6p": {"electrons_per_atom": 3.1, "centre_eV": -2.71, "lower_mark_eV": -6.2, "upper_mark_eV": -0.7}}, "states_at_the_fermi_level_per_eV_per_atom": 0.36, "mean_states_per_eV_per_atom_in_ranges_from_the_fermi_level": {"−1.5 to 0 eV": 0.42, "−0.3 to 0 eV": 0.39, "0 to 0.3 eV": 0.37, "0 to 1.5 eV": 0.43}, "shares_at_the_fermi_level_percent": {"In 5p": 49, "Bi 6p": 20, "In 5s": 19, "Bi 6s": 3, "Au 5d": 3, "the rest": 5}, "states_at_the_fermi_level_per_eV_per_atom_of_its_element": {"Au 5d": 0.1, "In 5s": 0.11, "In 5p": 0.27, "Bi 6s": 0.056, "Bi 6p": 0.33}}, "structure": {"cell": {"a": 7.64, "b": 4.605, "c": 8.473, "beta": 120.44}, "sites": [["Au", "1a", 0, 0, 0], ["In", "2m", 0.281, 0, 0.8742], ["In", "2m", 0.3963, 0, 0.2991], ["In", "2n", 0.0475, 0.5, 0.2199], ["Bi", "2n", 0.2981, 0.5, 0.6378]], "relaxed_in": "r²SCAN+rVV10", "starting_structure": "a calculated one from the Alexandria database"}, "ground_state": {"method": "r²SCAN+rVV10", "program": "our DFT code", "energy_above_hull_meV_per_atom": 73, "magnetic_order": "none"}, "notes_on_the_results": {"notes": ["Part of In 5p lies far down, among the s bands, which pull its lower mark down to −9.1 eV, so that isn't given as a value.", "Within 1.5 eV of the Fermi level the density of states, per eV and atom and averaged over about 0.1 eV, is highest (0.61) at +1.35 eV. Within 1.5 eV of the Fermi level it is lowest (0.35) at +0.70 eV."]}, "run_times": {"this_property": ["Our DFT code, r²SCAN+rVV10 single point with density of states (9 atoms, 200 k-points, 1,260-point k-mesh for the density of states): 49 s on 16 vCPUs (AMD EPYC)."]}}